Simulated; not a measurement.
{"formula": "La5RhZn2", "space_group": "Pbam", "property": "orbital make-up of the electronic states", "method": {"name": "r²SCAN, with Löwdin's projections of the states", "program": "our DFT code", "known_error": "In our tests on 61 crystals, our DFT code and VASP agreed within 0.05 eV on a centre and 1 point on a share nine times in ten, but another choice of orbitals often changes a share by 10 to 60% of itself, and typically moves a centre by 0.1 eV, or by 0.3 for an early metal's d and 0.7 for a metal's p."}, "notes": ["Our DFT code projects the states on free atoms' orbitals, made orthogonal by Löwdin's method, and our own script averages over energy, so counts and shares are approximate.", "A shell's centre is the mean energy of the middle 80% of its filled states, over all its element's atoms, and its marks are the means around their 10% and 90% points. Its count includes its share of the bonds, so a formally empty shell has one too.", "In our tests against measurement (in arXiv:1505.05245 and arXiv:2007.11150), r²SCAN put the d states of Zn and Cd 1.6 to 3.2 eV too high.", "Energies are from the Fermi level, and states are counted down to −12 eV, or −17 for La 5d and Zn 3d. A shell may have gaps between its marks, so its centre is a mean and needn't be a level. Weight in a distant band can pull a mark far out, and the centre too.", "Densities of states are of both spins, and are converged to about 5%, except beside narrow peaks and in dips. Those at the Fermi level are averaged over about 0.1 eV, so beside a steep edge they take in its tail.", "The rest of the states lies in shells that aren't named, such as most elements' outer s, or in no orbital, as between the atoms. Most metals' empty p shells aren't projected on, so their neighbours' counts and shares take in part of that weight.", "The d shell of La is wide enough to take in part of the neighbours' states, so its weight in the filled states and at the Fermi level can be too high.", "The f shell of La is empty in the free atom, so its count is mixed in from other states, and its weight in the filled states and at the Fermi level depends much on the projection."], "values": {"filled_shells": {"La 5d": {"electrons_per_atom": 2.4, "centre_eV": -1.39, "lower_mark_eV": -3.7, "upper_mark_eV": -0.2}, "La 4f": {"electrons_per_atom": 0.2, "centre_eV": -1.35, "lower_mark_eV": -3.4, "upper_mark_eV": -0.1}, "Rh 4d": {"electrons_per_atom": 8.2, "centre_eV": -2.9, "lower_mark_eV": -3.3, "upper_mark_eV": -2.2}, "Zn 3d": {"electrons_per_atom": 9.9, "centre_eV": -7.05, "lower_mark_eV": -7.1, "upper_mark_eV": -7.0}}, "states_at_the_fermi_level_per_eV_per_atom": 1.0, "mean_states_per_eV_per_atom_in_ranges_from_the_fermi_level": {"−1.5 to 0 eV": 0.89, "−0.3 to 0 eV": 1.09, "0 to 0.3 eV": 0.92, "0 to 1.5 eV": 1.24}, "shares_at_the_fermi_level_percent": {"La 5d": 72, "La 4f": 7, "Rh 4d": 2, "the rest": 18}, "states_at_the_fermi_level_per_eV_per_atom_of_its_element": {"La 5d": 1.14, "La 4f": 0.12, "Rh 4d": 0.19, "Zn 3d": 0.013}}, "structure": {"cell": {"a": 8.073, "b": 11.692, "c": 4.995}, "sites": [["La", "2a", 0, 0, 0], ["La", "4g", 0.1508, 0.2993, 0], ["La", "4h", 0.1758, 0.5911, 0.5], ["Rh", "2c", 0, 0.5, 0], ["Zn", "4h", 0.0659, 0.8486, 0.5]], "relaxed_in": "r²SCAN", "starting_structure": "a calculated one from the Alexandria database"}, "ground_state": {"method": "r²SCAN", "program": "our DFT code", "energy_above_hull_meV_per_atom": 29, "magnetic_order": "none"}, "notes_on_the_results": {"notes": ["Within 1.5 eV of the Fermi level the density of states, per eV and atom and averaged over about 0.1 eV, is highest (1.75) at the upper end of that range. Within 1.5 eV of the Fermi level it is lowest (0.63) at −1.10 eV."]}, "run_times": {"this_property": ["Our DFT code, r²SCAN single point with density of states (16 atoms, 105 k-points, 624-point k-mesh for the density of states): 84 s on 16 vCPUs (Intel Xeon)."]}}